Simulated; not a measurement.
{"formula": "BaLaBi2Se6", "space_group": "P2_1/c", "property": "orbital make-up of the electronic states", "method": {"name": "r²SCAN+rVV10, with Löwdin's projections of the states", "program": "our DFT code", "known_error": "In our tests on 61 crystals, our DFT code and VASP agreed within 0.05 eV on a centre and 1 point on a share nine times in ten, but another choice of orbitals often changes a share by 10 to 60% of itself, and typically moves a centre by 0.1 eV, or by 0.3 for an early metal's d and 0.7 for a metal's p."}, "notes": ["Our DFT code projects the states on free atoms' orbitals, made orthogonal by Löwdin's method, and our own script averages over energy, so counts and shares are approximate.", "A shell's centre is the mean energy of the middle 80% of its filled states, over all its element's atoms, and its marks are the means around their 10% and 90% points. Its count includes its share of the bonds, so a formally empty shell has one too.", "Energies are from the valence-band top, and states are counted down to −12 eV, or −17 for Ba 5p, La 5d, Bi 6s, Bi 6p and Se 4p. A shell may have gaps between its marks, so its centre is a mean and needn't be a level. Weight in a distant band can pull a mark far out, and the centre too.", "The shares of the highest filled and the lowest empty state are means over any states that are degenerate with them. Those within 0.3 eV can differ, since a flatter band nearby can outweigh that state.", "The rest of the states lies in shells that aren't named, such as most elements' outer s, or in no orbital, as between the atoms. Most metals' empty p shells aren't projected on, so their neighbours' counts and shares take in part of that weight.", "The empty d shell of Ba is projected on for the shares, and not for the counts.", "The d shells of Ba and La are wide enough to take in part of the neighbours' states, so their weight in the filled states can be too high.", "The f shell of La is empty in the free atom, so its count is mixed in from other states, and its weight in the filled states depends much on the projection.", "These states are calculated without spin–orbit coupling, which would split Ba 5p, Bi 6p and Se 4p.", "The remaining notes are on the crystal's structure and ground state.", "Without spin–orbit coupling, the gap in r²SCAN+rVV10 of a compound of Pb, Bi or Po can be far wider than the real one, as it is in PbTe and Bi₂Te₃.", "With spin–orbit coupling a gap in r²SCAN+rVV10 is usually too narrow, so it needn't be nearer the real one than the gap without."], "caution": "The crystal's structure or ground state is in some doubt; see the notes after the results.", "structure": {"cell": {"a": 4.339, "b": 15.377, "c": 17.187, "beta": 92.87}, "sites": [["Ba", "4e", 0.2469, 0.2144, 0.3304], ["La", "4e", 0.2126, 0.1272, 0.5926], ["Bi", "4e", 0.2339, 0.6235, 0.4702], ["Bi", "4e", 0.2621, 0.5194, 0.701], ["Se", "4e", 0.1809, 0.5396, 0.2006], ["Se", "4e", 0.2116, 0.0802, 0.9104], ["Se", "4e", 0.2602, 0.1672, 0.1318], ["Se", "4e", 0.2624, 0.7088, 0.021], ["Se", "4e", 0.2708, 0.6749, 0.7818], ["Se", "4e", 0.3233, 0.0139, 0.4438]], "relaxed_in": "r²SCAN+rVV10", "starting_structure": "a guess, made by putting other elements into another crystal's structure, and relaxing or resizing it with learned potentials"}, "values": {"filled_shells": {"Ba 5p": {"electrons_per_atom": 6.0, "centre_eV": -13.32, "lower_mark_eV": -13.9, "upper_mark_eV": -12.5}, "La 5d": {"electrons_per_atom": 1.8, "centre_eV": null, "lower_mark_eV": null, "upper_mark_eV": -1.6}, "La 4f": {"electrons_per_atom": 0.2, "centre_eV": -1.88, "lower_mark_eV": -3.6, "upper_mark_eV": -0.7}, "Bi 6s": {"electrons_per_atom": 1.9, "centre_eV": -10.77, "lower_mark_eV": -14.0, "upper_mark_eV": -4.4}, "Bi 6p": {"electrons_per_atom": 2.3, "centre_eV": null, "lower_mark_eV": null, "upper_mark_eV": -2.1}, "Se 4p": {"electrons_per_atom": 4.7, "centre_eV": -2.65, "lower_mark_eV": -4.8, "upper_mark_eV": -1.2}}, "shares_within_0.3_eV_of_the_valence_band_top_percent": {"Se 4p": 79, "Bi 6p": 7, "La 5d": 5, "La 4f": 3, "Bi 6s": 2, "Ba 5d": 2, "the rest": 3}, "shares_within_0.3_eV_of_the_conduction_band_bottom_percent": {"Bi 6p": 55, "Se 4p": 24, "Ba 5d": 4, "La 5d": 2, "Bi 6s": 1, "La 4f": 1, "the rest": 14}, "shares_of_the_highest_filled_state_percent": {"Se 4p": 81, "Bi 6p": 5, "La 5d": 4, "La 4f": 3, "Bi 6s": 2, "Ba 5d": 1, "the rest": 3}, "shares_of_the_lowest_empty_state_percent": {"Bi 6p": 55, "Se 4p": 23, "Ba 5d": 4, "La 5d": 1, "Bi 6s": 1, "La 4f": 1, "the rest": 16}}, "ground_state": {"method": "r²SCAN+rVV10", "program": "our DFT code", "energy_above_hull_meV_per_atom": 0, "magnetic_order": "none"}, "notes_on_the_results": {"notes": ["Part of La 5d lies far down, among the s bands, which pull its lower mark down to −12.3 eV, and can pull its centre too, which comes out at −3.70 eV, so neither is given as a value.", "Part of Bi 6p lies far down, among the s bands, which pull its lower mark down to −11.1 eV, and can pull its centre too, which comes out at −4.33 eV, so neither is given as a value.", "The highest energy at which Ba 5p holds most of the states is −13.16 eV, with no empty range between that and the next filled states.", "The remaining notes are on the crystal's structure and ground state.", "The ground state's band edges weren't searched for again with spin–orbit coupling, so its gap with that may be too wide."]}, "run_times": {"this_property": ["Our DFT code, r²SCAN+rVV10 single point with density of states, 2 runs (40 atoms, 63 k-points, 208-point k-mesh for the density of states): 10 to 13 min each on 16 vCPUs (Intel Xeon).", "Of these, the runs added for the analysis of the shells (methods run: r²SCAN+rVV10) used 3.6 vCPU-hours.", "Of these, the runs added for the analysis of the band edges (methods run: r²SCAN+rVV10) used 2.8 vCPU-hours.", "A calculation may also rest on runs that weren't added for it."]}}